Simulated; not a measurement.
{"formula": "LaPtSn3", "space_group": "Cmmm", "property": "plasma frequency and Fermi velocity", "method": {"name": "r²SCAN", "program": "The DFT code and BoltzTraP2 26.3.1", "known_error": "In our tests on 28 metals, its plasma frequencies missed the measured ones by 13% in the median and were mostly too high, most of all in the magnets Fe and FeSn, at 1.7 and 2.6 times the measured."}, "notes": ["BoltzTraP2 interpolated the bands from 385 irreducible k-points. The sums over the Fermi surface are at 300 K, without spin–orbit coupling. The plasma frequency is Drude's, unscreened. All electrons are taken to have one mean free path λ, which isn't calculated. Correlations that make electrons heavier are left out.", "The remaining notes are on the crystal's structure and ground state.", "r²SCAN puts grey tin, the reference for Sn, about 0.1 eV per atom too far below white tin, the metal (against the real difference in Mehl et al., arXiv:2010.07168). So a metal's formation energy can be about 0.1 eV too high for each Sn atom, as our fit to measured intermetallics also finds, with a wide scatter. That changes its energy above the hull only where elemental Sn is a competing phase."], "structure": {"cell": {"a": 4.624, "b": 24.687, "c": 4.561}, "sites": [["La", "4i", 0, 0.1672, 0], ["Pt", "4j", 0, 0.3867, 0.5], ["Sn", "4i", 0, 0.4424, 0], ["Sn", "4j", 0, 0.0579, 0.5], ["Sn", "4j", 0, 0.282, 0.5]], "relaxed_in": "r²SCAN", "starting_structure": "a calculated one from the Alexandria database"}, "values": {"plasma_frequency_eV": 3.64, "rms_fermi_velocity_1e5_m_per_s": 7.13, "resistivity_times_mean_free_path_1e-16_ohm_m2": 28.2, "lowest_plasma_frequency_eV": 2.01, "highest_plasma_frequency_eV": 4.35, "resistivity_times_mean_free_path_along_best_axis_1e-16_ohm_m2": 19.3, "resistivity_times_mean_free_path_along_worst_axis_1e-16_ohm_m2": 82.7}, "ground_state": {"method": "r²SCAN", "program": "dft", "energy_above_hull_meV_per_atom": 11, "magnetic_order": "none"}, "notes_on_the_results": {"notes": ["The plasma frequency is 4.35 eV along a, 4.09 along c and 2.01 along b, with a root mean square of 3.64. On their own k-mesh, these sums have 0.26 states per eV and atom at the Fermi level.", "The resistivity times λ is 19.3 × 10⁻¹⁶ Ω m² along a, 23.5 along c and 82.7 along b, with a harmonic mean of 28.2."]}, "run_times": {"this_property": ["r²SCAN single point with band energies, 5 runs (10 atoms, 243 k-points): from 10 s (bands at 68 k-points) to 20 s (bands at 320 k-points) on 16 vCPUs (AMD EPYC), summing to 80 s.", "BoltzTraP2, band interpolation and Boltzmann transport, 3 runs (10 atoms): from 3 s (6 bands, 152 irreducible k-points) to 5 s (6 bands, 385 irreducible k-points) on 4 vCPUs (AMD EPYC), summing to 12 s.", "Together these used 22 vCPU-minutes."]}}